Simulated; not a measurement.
{"formula": "Cs3HClF", "space_group": "P2_1/m", "property": "electric field gradients and quadrupole couplings", "method": {"name": "r²SCAN+rVV10", "program": "dft", "known_error": "In our tests on 74 crystals, 83 quadrupole couplings of various elements lay typically 10% from the measured ones, and within 25% four times in five, though small ones can be far off."}, "notes": ["The gradients are for atoms at rest. Vzz is the tensor's principal value of largest size. A coupling is the size of eQVzz/h, for the isotope's tabulated quadrupole moment Q (Stone, IAEA, INDC(NDS)-0833, 2021). A site's number counts its element's sites in the structure's order.", "Our tests had no ²H.", "The remaining notes are on the crystal's structure and ground state.", "The gap in r²SCAN+rVV10 is typically 20 to 30% too narrow, by our tests."], "caution": "Some of these results are doubtful; see the notes after them.", "structure": {"cell": {"a": 8.378, "b": 4.87, "c": 10.308, "beta": 109.96}, "sites": [["Cs", "2e", 0.0069, 0.25, 0.3116], ["Cs", "2e", 0.2883, 0.25, 0.9777], ["Cs", "2e", 0.585, 0.25, 0.3759], ["H", "2e", 0.1835, 0.25, 0.6153], ["Cl", "2e", 0.7402, 0.25, 0.7612], ["F", "2e", 0.6471, 0.25, 0.1302]], "relaxed_in": "r²SCAN+rVV10", "starting_structure": "a calculated one from the Alexandria database"}, "values": {"sites": {"Cs1": {"Vzz_1e21_V_per_m2": 4.72, "asymmetry": 0.29, "isotope": "133Cs", "quadrupole_coupling_size_MHz": 0.391, "highest_NQR_line_MHz": 0.083}, "Cs2": {"Vzz_1e21_V_per_m2": -10.4, "asymmetry": 0.49, "isotope": "133Cs", "quadrupole_coupling_size_MHz": 0.861, "highest_NQR_line_MHz": 0.18}, "Cs3": {"Vzz_1e21_V_per_m2": 4.93, "asymmetry": 0.27, "isotope": "133Cs", "quadrupole_coupling_size_MHz": 0.409, "highest_NQR_line_MHz": 0.087}, "H": {"Vzz_1e21_V_per_m2": 0.033, "asymmetry": 0.66, "isotope": "2H", "quadrupole_coupling_size_MHz": 0.0023, "highest_NQR_line_MHz": 0.0021}, "Cl": {"Vzz_1e21_V_per_m2": -0.98, "asymmetry": 0.84, "Vzz_axis": "at 45° to its shortest bond (to Cs)", "isotope": "35Cl", "quadrupole_coupling_size_MHz": 1.94, "highest_NQR_line_MHz": 1.08}, "F": {"Vzz_1e21_V_per_m2": 0.63, "asymmetry": 0.43}}}, "ground_state": {"method": "r²SCAN+rVV10", "program": "dft", "energy_above_hull_meV_per_atom": 58, "magnetic_order": "none"}, "notes_on_the_results": {"notes": ["By Löwdin's projections, Cl's p orbital along the axis of Vzz holds 1.84 electrons, and the two across it 1.83 each on average. These counts move charge from anions to cations, so they compare only between sites with like neighbours, and to about 0.03 electron. In our tests an imbalance of under 0.2 electron followed the gradient poorly.", "Where the asymmetry is near 1, Vzz's sign and axis say little."]}, "run_times": {"this_property": ["r²SCAN+rVV10 single point with electric field gradients (12 atoms, 96 k-points): 17 s on 16 vCPUs (Intel Xeon).", "r²SCAN+rVV10 single point (12 atoms, 96 k-points): 11 s on 16 vCPUs (Intel Xeon).", "Together these used 7.5 vCPU-minutes."]}}